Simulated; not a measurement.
{"series": "Responses to fields and strains: Al0.83Sc0.17N with n In on cation sites, in a cell of 48 formula units, stress-free", "what_changes": "the number n", "about": "These values are gathered from the members' own records, and the series may have further members that aren't given here. A pair of members is compared in the methods that have both. The methods disagree on it if two put it in opposite orders, each by more than any stated margin, and it's otherwise too close to tell if one is within that margin. Signs are counted likewise. A percentage is null where the mean size is within the margin. Agreement between methods doesn't show that they're right.", "quantities": [{"quantity": "the wurtzite phase's static permittivity along c", "methods_and_checks": ["DFT, for one domain at 0 K, from structures that the learned potential PET-MAD proposed. Each functional has its own relaxations. Against measurements, the static permittivity of stress-free cells in r²SCAN+rVV10 had errors of −35 to +15% (9 values) in AlN and its alloys."], "members": [{"member": "n = 0 (Al40Sc8N48)", "r²SCAN+rVV10": 10.92, "r²SCAN": 10.94, "PBEsol": 11.66, "LDA": 11.41, "HSE06": 10.86}, {"member": "n = 1 (Al39Sc8InN48)", "r²SCAN+rVV10": 10.85, "r²SCAN": 10.88, "PBEsol": 11.57, "LDA": 11.32, "HSE06": 10.77}, {"member": "n = 2 (Al38Sc8In2N48)", "r²SCAN+rVV10": 10.9, "r²SCAN": 10.93, "PBEsol": 11.62, "LDA": 11.35, "HSE06": 10.81}, {"member": "n = 4 (Al36Sc8In4N48)", "r²SCAN+rVV10": 11.14, "r²SCAN": 11.18, "PBEsol": 11.86, "LDA": 11.58, "HSE06": 11.02}, {"member": "n = 6 (Al34Sc8In6N48)", "r²SCAN+rVV10": 11.23, "r²SCAN": 11.27, "PBEsol": 11.94, "LDA": 11.64, "HSE06": 11.08}, {"member": "n = 8 (Al32Sc8In8N48)", "r²SCAN+rVV10": 11.26, "r²SCAN": 11.31, "PBEsol": 11.99, "LDA": 11.68, "HSE06": 11.09}], "agreement": {"margin": 0.05, "all methods": {"on_each_member's_sign": {"agree": 6, "disagree": 0}, "on_each_pair's_order": {"agree": 12, "disagree": 0, "too_close_to_tell": 3}}, "r²SCAN against r²SCAN+rVV10": {"on_each_member's_sign": {"agree": 6, "disagree": 0}, "on_each_pair's_order": {"agree": 12, "disagree": 0, "too_close_to_tell": 3}, "mean_difference": 0.035, "mean_absolute_difference_as_percent_of_the_mean_size": 0.3, "mean_absolute_difference_in_changes_between_members_as_percent_of_their_mean_size": 5.8}, "PBEsol against r²SCAN+rVV10": {"on_each_member's_sign": {"agree": 6, "disagree": 0}, "on_each_pair's_order": {"agree": 12, "disagree": 0, "too_close_to_tell": 3}, "mean_difference": 0.723, "mean_absolute_difference_as_percent_of_the_mean_size": 6.5, "mean_absolute_difference_in_changes_between_members_as_percent_of_their_mean_size": 5.5}, "LDA against r²SCAN+rVV10": {"on_each_member's_sign": {"agree": 6, "disagree": 0}, "on_each_pair's_order": {"agree": 12, "disagree": 0, "too_close_to_tell": 3}, "mean_difference": 0.447, "mean_absolute_difference_as_percent_of_the_mean_size": 4.0, "mean_absolute_difference_in_changes_between_members_as_percent_of_their_mean_size": 17.2}, "HSE06 against r²SCAN+rVV10": {"on_each_member's_sign": {"agree": 6, "disagree": 0}, "on_each_pair's_order": {"agree": 12, "disagree": 0, "too_close_to_tell": 3}, "mean_difference": -0.112, "mean_absolute_difference_as_percent_of_the_mean_size": 1.0, "mean_absolute_difference_in_changes_between_members_as_percent_of_their_mean_size": 24.2}}}, {"quantity": "the wurtzite phase's e33, in C/m²", "methods_and_checks": ["DFT, for one domain at 0 K, from structures that the learned potential PET-MAD proposed. Each functional has its own relaxations. Against measurements, the constants e of stress-free cells in r²SCAN+rVV10 had errors of −13 to +24% (14 values) in AlN and its alloys."], "members": [{"member": "n = 0 (Al40Sc8N48)", "r²SCAN+rVV10": 1.99, "r²SCAN": 1.92, "PBEsol": 2.08, "LDA": 2.18, "HSE06": 2.01}, {"member": "n = 1 (Al39Sc8InN48)", "r²SCAN+rVV10": 1.89, "r²SCAN": 1.83, "PBEsol": 1.97, "LDA": 2.06, "HSE06": 1.91}, {"member": "n = 2 (Al38Sc8In2N48)", "r²SCAN+rVV10": 1.85, "r²SCAN": 1.79, "PBEsol": 1.92, "LDA": 2.01, "HSE06": 1.87}, {"member": "n = 4 (Al36Sc8In4N48)", "r²SCAN+rVV10": 1.84, "r²SCAN": 1.78, "PBEsol": 1.89, "LDA": 1.98, "HSE06": 1.84}, {"member": "n = 6 (Al34Sc8In6N48)", "r²SCAN+rVV10": 1.79, "r²SCAN": 1.73, "PBEsol": 1.83, "LDA": 1.91, "HSE06": 1.78}, {"member": "n = 8 (Al32Sc8In8N48)", "r²SCAN+rVV10": 1.71, "r²SCAN": 1.65, "PBEsol": 1.74, "LDA": 1.82, "HSE06": 1.7}], "agreement": {"margin": 0.015, "all methods": {"on_each_member's_sign": {"agree": 6, "disagree": 0}, "on_each_pair's_order": {"agree": 14, "disagree": 0, "too_close_to_tell": 1}}, "r²SCAN against r²SCAN+rVV10": {"on_each_member's_sign": {"agree": 6, "disagree": 0}, "on_each_pair's_order": {"agree": 14, "disagree": 0, "too_close_to_tell": 1}, "mean_difference": -0.0617, "mean_absolute_difference_as_percent_of_the_mean_size": 3.3, "mean_absolute_difference_in_changes_between_members_as_percent_of_their_mean_size": 2.9}, "PBEsol against r²SCAN+rVV10": {"on_each_member's_sign": {"agree": 6, "disagree": 0}, "on_each_pair's_order": {"agree": 14, "disagree": 0, "too_close_to_tell": 1}, "mean_difference": 0.06, "mean_absolute_difference_as_percent_of_the_mean_size": 3.3, "mean_absolute_difference_in_changes_between_members_as_percent_of_their_mean_size": 25.7}, "LDA against r²SCAN+rVV10": {"on_each_member's_sign": {"agree": 6, "disagree": 0}, "on_each_pair's_order": {"agree": 14, "disagree": 0, "too_close_to_tell": 1}, "mean_difference": 0.148, "mean_absolute_difference_as_percent_of_the_mean_size": 8.0, "mean_absolute_difference_in_changes_between_members_as_percent_of_their_mean_size": 33.3}, "HSE06 against r²SCAN+rVV10": {"on_each_member's_sign": {"agree": 6, "disagree": 0}, "on_each_pair's_order": {"agree": 14, "disagree": 0, "too_close_to_tell": 1}, "mean_difference": 0.00667, "mean_absolute_difference_as_percent_of_the_mean_size": 0.7, "mean_absolute_difference_in_changes_between_members_as_percent_of_their_mean_size": 15.2}}}, {"quantity": "the wurtzite phase's d33 with its plane clamped, in pm/V", "methods_and_checks": ["DFT, for one domain at 0 K, from structures that the learned potential PET-MAD proposed. Each functional has its own relaxations. Against measurements, the constants d of stress-free cells in r²SCAN+rVV10 had errors of −22 to +28% (9 values) in AlN and its alloys."], "members": [{"member": "n = 0 (Al40Sc8N48)", "r²SCAN+rVV10": 6.98, "r²SCAN": 6.71, "PBEsol": 7.99, "LDA": 8.1, "HSE06": 7.11}, {"member": "n = 1 (Al39Sc8InN48)", "r²SCAN+rVV10": 6.54, "r²SCAN": 6.3, "PBEsol": 7.44, "LDA": 7.53, "HSE06": 6.66}, {"member": "n = 2 (Al38Sc8In2N48)", "r²SCAN+rVV10": 6.37, "r²SCAN": 6.15, "PBEsol": 7.21, "LDA": 7.29, "HSE06": 6.48}, {"member": "n = 4 (Al36Sc8In4N48)", "r²SCAN+rVV10": 6.49, "r²SCAN": 6.25, "PBEsol": 7.24, "LDA": 7.29, "HSE06": 6.52}, {"member": "n = 6 (Al34Sc8In6N48)", "r²SCAN+rVV10": 6.4, "r²SCAN": 6.16, "PBEsol": 7.03, "LDA": 7.07, "HSE06": 6.38}, {"member": "n = 8 (Al32Sc8In8N48)", "r²SCAN+rVV10": 6.07, "r²SCAN": 5.84, "PBEsol": 6.65, "LDA": 6.67, "HSE06": 6.04}], "agreement": {"margin": 0.05, "all methods": {"on_each_member's_sign": {"agree": 6, "disagree": 0}, "on_each_pair's_order": {"agree": 12, "disagree": 0, "too_close_to_tell": 3}}, "r²SCAN against r²SCAN+rVV10": {"on_each_member's_sign": {"agree": 6, "disagree": 0}, "on_each_pair's_order": {"agree": 13, "disagree": 0, "too_close_to_tell": 2}, "mean_difference": -0.24, "mean_absolute_difference_as_percent_of_the_mean_size": 3.7, "mean_absolute_difference_in_changes_between_members_as_percent_of_their_mean_size": 5.4}, "PBEsol against r²SCAN+rVV10": {"on_each_member's_sign": {"agree": 6, "disagree": 0}, "on_each_pair's_order": {"agree": 12, "disagree": 0, "too_close_to_tell": 3}, "mean_difference": 0.785, "mean_absolute_difference_as_percent_of_the_mean_size": 12.1, "mean_absolute_difference_in_changes_between_members_as_percent_of_their_mean_size": 59.2}, "LDA against r²SCAN+rVV10": {"on_each_member's_sign": {"agree": 6, "disagree": 0}, "on_each_pair's_order": {"agree": 12, "disagree": 0, "too_close_to_tell": 3}, "mean_difference": 0.85, "mean_absolute_difference_as_percent_of_the_mean_size": 13.1, "mean_absolute_difference_in_changes_between_members_as_percent_of_their_mean_size": 71.5}, "HSE06 against r²SCAN+rVV10": {"on_each_member's_sign": {"agree": 6, "disagree": 0}, "on_each_pair's_order": {"agree": 12, "disagree": 0, "too_close_to_tell": 3}, "mean_difference": 0.0567, "mean_absolute_difference_as_percent_of_the_mean_size": 1.1, "mean_absolute_difference_in_changes_between_members_as_percent_of_their_mean_size": 25.2}}}, {"quantity": "the wurtzite phase's thickness coupling kt², in %", "methods_and_checks": ["DFT, for one domain at 0 K, from structures that the learned potential PET-MAD proposed. Each functional has its own relaxations. Against measurements, the coupling of stress-free cells in r²SCAN+rVV10 had errors of −4 to +94% (7 values) in AlN and its alloys."], "members": [{"member": "n = 0 (Al40Sc8N48)", "r²SCAN+rVV10": 12.6, "r²SCAN": 11.8, "PBEsol": 13.8, "LDA": 14.9, "HSE06": 12.9}, {"member": "n = 1 (Al39Sc8InN48)", "r²SCAN+rVV10": 11.4, "r²SCAN": 10.7, "PBEsol": 12.5, "LDA": 13.4, "HSE06": 11.8}, {"member": "n = 2 (Al38Sc8In2N48)", "r²SCAN+rVV10": 10.9, "r²SCAN": 10.2, "PBEsol": 11.9, "LDA": 12.7, "HSE06": 11.2}, {"member": "n = 4 (Al36Sc8In4N48)", "r²SCAN+rVV10": 10.8, "r²SCAN": 10.1, "PBEsol": 11.6, "LDA": 12.4, "HSE06": 11.0}, {"member": "n = 6 (Al34Sc8In6N48)", "r²SCAN+rVV10": 10.3, "r²SCAN": 9.6, "PBEsol": 10.8, "LDA": 11.6, "HSE06": 10.4}, {"member": "n = 8 (Al32Sc8In8N48)", "r²SCAN+rVV10": 9.4, "r²SCAN": 8.8, "PBEsol": 9.8, "LDA": 10.5, "HSE06": 9.5}], "agreement": {"margin": 0.15, "all methods": {"on_each_member's_sign": {"agree": 6, "disagree": 0}, "on_each_pair's_order": {"agree": 14, "disagree": 0, "too_close_to_tell": 1}}, "r²SCAN against r²SCAN+rVV10": {"on_each_member's_sign": {"agree": 6, "disagree": 0}, "on_each_pair's_order": {"agree": 14, "disagree": 0, "too_close_to_tell": 1}, "mean_difference": -0.7, "mean_absolute_difference_as_percent_of_the_mean_size": 6.4, "mean_absolute_difference_in_changes_between_members_as_percent_of_their_mean_size": 5.2}, "PBEsol against r²SCAN+rVV10": {"on_each_member's_sign": {"agree": 6, "disagree": 0}, "on_each_pair's_order": {"agree": 14, "disagree": 0, "too_close_to_tell": 1}, "mean_difference": 0.833, "mean_absolute_difference_as_percent_of_the_mean_size": 7.6, "mean_absolute_difference_in_changes_between_members_as_percent_of_their_mean_size": 30.9}, "LDA against r²SCAN+rVV10": {"on_each_member's_sign": {"agree": 6, "disagree": 0}, "on_each_pair's_order": {"agree": 14, "disagree": 0, "too_close_to_tell": 1}, "mean_difference": 1.68, "mean_absolute_difference_as_percent_of_the_mean_size": 15.4, "mean_absolute_difference_in_changes_between_members_as_percent_of_their_mean_size": 42.8}, "HSE06 against r²SCAN+rVV10": {"on_each_member's_sign": {"agree": 6, "disagree": 0}, "on_each_pair's_order": {"agree": 14, "disagree": 0, "too_close_to_tell": 1}, "mean_difference": 0.233, "mean_absolute_difference_as_percent_of_the_mean_size": 2.1, "mean_absolute_difference_in_changes_between_members_as_percent_of_their_mean_size": 11.3}}}, {"quantity": "the wurtzite phase's C33, in GPa", "methods_and_checks": ["DFT, for one domain at 0 K, from structures that the learned potential PET-MAD proposed. Each functional has its own relaxations. Against measurements, the stiffness of stress-free cells in r²SCAN+rVV10 had errors of −16 to +14% (19 values) in AlN and its alloys."], "members": [{"member": "n = 0 (Al40Sc8N48)", "r²SCAN+rVV10": 285.0, "r²SCAN": 287.0, "PBEsol": 260.0, "LDA": 269.0, "HSE06": 283.0}, {"member": "n = 1 (Al39Sc8InN48)", "r²SCAN+rVV10": 289.0, "r²SCAN": 290.0, "PBEsol": 265.0, "LDA": 274.0, "HSE06": 287.0}, {"member": "n = 2 (Al38Sc8In2N48)", "r²SCAN+rVV10": 290.0, "r²SCAN": 291.0, "PBEsol": 266.0, "LDA": 276.0, "HSE06": 288.0}, {"member": "n = 4 (Al36Sc8In4N48)", "r²SCAN+rVV10": 284.0, "r²SCAN": 284.0, "PBEsol": 262.0, "LDA": 272.0, "HSE06": 283.0}, {"member": "n = 6 (Al34Sc8In6N48)", "r²SCAN+rVV10": 280.0, "r²SCAN": 280.0, "PBEsol": 260.0, "LDA": 270.0, "HSE06": 280.0}, {"member": "n = 8 (Al32Sc8In8N48)", "r²SCAN+rVV10": 282.0, "r²SCAN": 282.0, "PBEsol": 262.0, "LDA": 273.0, "HSE06": 282.0}], "agreement": {"margin": 1.5, "all methods": {"on_each_member's_sign": {"agree": 6, "disagree": 0}, "on_each_pair's_order": {"agree": 9, "disagree": 2, "too_close_to_tell": 4}}, "r²SCAN against r²SCAN+rVV10": {"on_each_member's_sign": {"agree": 6, "disagree": 0}, "on_each_pair's_order": {"agree": 13, "disagree": 0, "too_close_to_tell": 2}, "mean_difference": 0.667, "mean_absolute_difference_as_percent_of_the_mean_size": 0.2, "mean_absolute_difference_in_changes_between_members_as_percent_of_their_mean_size": 19.4}, "PBEsol against r²SCAN+rVV10": {"on_each_member's_sign": {"agree": 6, "disagree": 0}, "on_each_pair's_order": {"agree": 10, "disagree": 1, "too_close_to_tell": 4}, "mean_difference": -22.5, "mean_absolute_difference_as_percent_of_the_mean_size": 7.9, "mean_absolute_difference_in_changes_between_members_as_percent_of_their_mean_size": 54.2}, "LDA against r²SCAN+rVV10": {"on_each_member's_sign": {"agree": 6, "disagree": 0}, "on_each_pair's_order": {"agree": 9, "disagree": 1, "too_close_to_tell": 5}, "mean_difference": -12.7, "mean_absolute_difference_as_percent_of_the_mean_size": 4.4, "mean_absolute_difference_in_changes_between_members_as_percent_of_their_mean_size": 72.2}, "HSE06 against r²SCAN+rVV10": {"on_each_member's_sign": {"agree": 6, "disagree": 0}, "on_each_pair's_order": {"agree": 11, "disagree": 0, "too_close_to_tell": 4}, "mean_difference": -1.17, "mean_absolute_difference_as_percent_of_the_mean_size": 0.4, "mean_absolute_difference_in_changes_between_members_as_percent_of_their_mean_size": 23.6}}}]}